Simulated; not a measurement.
{"formula": "CaPd2Au10", "space_group": "Fmmm", "property": "optical response and colour of a metal", "method": {"name": "r²SCAN", "program": "dft", "known_error": "In our tests on 21 metals, its reflectance near 633 nm missed the measured one by 4 percentage points in the median, but by 19 to 28 in copper, TiN and AuAl₂, and in an earlier test by 38 in VN."}, "notes": ["The spectrum is that of independent particles, without local fields or spin–orbit coupling. The free electrons' damping isn't calculated, but taken as 0.1 eV. The transitions between bands are smeared by 0.1 eV, and their lifetimes, which would smooth peaks and dips, are left out.", "A reflectance is a flat surface's at normal incidence, and the colour is that of its mirror reflection in daylight. They and ε are means over polarisations. The film is free-standing and has that mean ε, and the sunlight is AM1.5G. The sphere is far smaller than the wavelength, and a value for a range is a mean over photon energy.", "r²SCAN puts the filled d bands of Au too high, so any transitions from them begin too low, in a true metal by some tenths of an eV.", "The lowest plasmon is taken as the first energy at which ε₁ rises through zero with an ε₂ under 2, or under 5 if that zero is sharp."], "values": {"unscreened_plasma_energy_of_free_electrons_eV": 5.12, "least_unscreened_plasma_energy_over_polarisations_eV": 4.41, "polarisation_of_plasmon_and_onset": "along c", "lowest_plasmon_eV": null, "interband_onset_eV": null, "reflectance_percent": {"450 nm": 51, "550 nm": 56, "633 nm": 60, "650 nm": 61}, "permittivity_at_633_nm": {"ε1": -6.9, "ε2": 15}, "interband_ε2": {"0.5 eV": 47, "0.75 eV": 41, "1 eV": 44, "1.25 eV": 24, "1.5 eV": 18, "2 eV": 14, "3 eV": 10, "5 eV": 5.1}, "plasmonic_quality_−ε1/ε2_at_633_nm": 0.47, "colour_CIELAB": {"L*": 80, "a*": 2, "b*": 6, "C*": 6}, "sunlight_absorbed_by_an_opaque_piece_percent": 35, "daylight_through_a_10_nm_film_percent": 32, "width_of_hyperbolic_range_eV": 0.0, "absorption_of_a_small_sphere_in_water_um2_per_um3": {"400 to 700 nm": 22, "700 to 1350 nm": 4.9}, "mean_interband_ε2_from_800_to_2500_nm": 34}, "structure": {"cell": {"a": 5.685, "b": 12.989, "c": 13.167}, "sites": [["Ca", "4a", 0, 0, 0], ["Pd", "8e", 0.25, 0.25, 0], ["Au", "8d", 0.25, 0, 0.25], ["Au", "16m", 0, 0.1097, 0.3928], ["Au", "16m", 0, 0.1736, 0.1671]], "relaxed_in": "r²SCAN", "starting_structure": "a calculated one from the Alexandria database"}, "ground_state": {"method": "r²SCAN", "program": "dft", "energy_above_hull_meV_per_atom": 35, "magnetic_order": "none"}, "notes_on_the_results": {"notes": ["The free electrons' plasma energy is 5.12 eV (4.4 along a, 5.3 along b and 5.6 along c). The plasmon is given for light polarised along c, where the crystal conducts best. That polarisation's ε₁ first rises through zero at 6.83 eV, but with an ε₂ of 2.9 that is too damped to count as a plasmon. With such a loss a zero counts only if its width is under a fifth of its energy, and this one's width is 2.91 eV. That polarisation has no plasmon up to 24 eV.", "For light polarised along c, the ε₂ of the transitions between bands is already over 1 at 0.3 eV, the lowest energy that is looked at, so no onset is given.", "At 633 nm, depending on the polarisation, it reflects 60% along a, 59% along b and 62% along c, a contrast of 2 points by the unrounded values.", "The absorption of a small sphere of it in water has no strong, clear peak between 0.5 and 5 eV, but rises to 87 μm² per μm³ by 5 eV. The sphere's plasmon needs ε₁ near −3.5 and a small ε₂.", "From 6.66 eV to 6.90 eV, ε₁ is negative for one polarisation and positive for another. But to count as hyperbolic it has to be larger in size than ε₂ in both, and no such range is 0.05 eV wide. Within that stretch it comes nearest at 6.77 eV, where ε is 0.15 + 2.9i along a, −0.17 + 3.2i along b and −0.14 + 3.0i along c."]}, "run_times": {"this_property": ["r²SCAN single point with independent-particle optics (13 atoms, 256 k-points, 128-point k-mesh for the optics, 206 bands, k·p interpolation between the k-points): 2.8 min on 4 vCPUs (AMD EPYC)."]}}